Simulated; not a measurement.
{"formula": "ScTiB4", "space_group": "P6/mmm", "property": "optical response and colour of a metal", "method": {"name": "r²SCAN", "program": "dft", "known_error": "In our tests on 21 metals, its reflectance near 633 nm missed the measured one by 4 percentage points in the median, but by 19 to 28 in copper, TiN and AuAl₂, and in an earlier test by 38 in VN."}, "notes": ["The spectrum is that of independent particles, without local fields or spin–orbit coupling. The free electrons' damping isn't calculated, but taken as 0.1 eV. The transitions between bands are smeared by 0.1 eV, and their lifetimes, which would smooth peaks and dips, are left out.", "A reflectance is a flat surface's at normal incidence, and the colour is that of its mirror reflection in daylight. They and ε are means over polarisations. The film is free-standing and has that mean ε, and the sunlight is AM1.5G. The sphere is far smaller than the wavelength, and a value for a range is a mean over photon energy.", "The lowest plasmon is taken as the first energy at which ε₁ rises through zero with an ε₂ under 2, or under 5 if that zero is sharp. The strongest peak of energy loss can lie far higher. Over 8 eV ε₁ often grazes zero, so the plasmon can be many eV wide, and another zero could have counted. Its energy hasn't been tested against measurement."], "values": {"unscreened_plasma_energy_of_free_electrons_eV": 5.32, "least_unscreened_plasma_energy_over_polarisations_eV": 5.11, "polarisation_of_plasmon_and_onset": "none, as they are those of the mean ε", "lowest_plasmon_eV": 21.36, "interband_onset_eV": null, "reflectance_percent": {"450 nm": 50, "550 nm": 46, "633 nm": 44, "650 nm": 44}, "permittivity_at_633_nm": {"ε1": 8.0, "ε2": 15}, "interband_ε2": {"0.5 eV": 23, "0.75 eV": 9.4, "1 eV": 5.3, "1.25 eV": 6.8, "1.5 eV": 11, "2 eV": 15, "3 eV": 13, "5 eV": 7.6}, "colour_CIELAB": {"L*": 74, "a*": -1, "b*": -3, "C*": 3}, "sunlight_absorbed_by_an_opaque_piece_percent": 49, "daylight_through_a_10_nm_film_percent": 27, "width_of_hyperbolic_range_eV": 0.0, "absorption_of_a_small_sphere_in_water_um2_per_um3": {"400 to 700 nm": 13, "700 to 1350 nm": 9.1}, "mean_interband_ε2_from_800_to_2500_nm": 10}, "structure": {"cell": {"a": 3.072, "c": 6.784}, "sites": [["Sc", "1a", 0, 0, 0], ["Ti", "1b", 0, 0, 0.5], ["B", "4h", "1/3", "2/3", 0.264]], "relaxed_in": "r²SCAN", "starting_structure": "a calculated one, made by putting other elements into a structure from the Materials Project or the Crystallography Open Database and relaxing it with the learned potential PET-OMat"}, "ground_state": {"method": "r²SCAN", "program": "dft", "energy_above_hull_meV_per_atom": 2, "magnetic_order": "none"}, "notes_on_the_results": {"notes": ["The free electrons' plasma energy is 5.32 eV (5.4 across c and 5.1 along c). The mean ε₁ first rises through zero at 1.23 eV, but with an ε₂ of 8.1 that is too damped to count as a plasmon. The lowest zero that is sharp, or has little loss, is the plasmon at 21.36 eV. By axis, the lowest plasmons are: none under 8 eV (a zero at 1.24 eV is too damped) across c and 1.20 eV along c.", "Up to 8 eV, the mean ε₂ of the transitions between bands has local peaks of 24 at 0.5 eV and 17 at 2.5 eV. It is already over 1 at 0.3 eV, the lowest energy that is looked at, so no onset is given. A clear window, in which it stays under 1 just above the plasmon, is looked for only where the plasmon lies under 5 eV.", "At 633 nm, depending on the polarisation, it reflects 46% across c and 41% along c, a contrast of 5 points.", "Between 0.5 and 5 eV, a small sphere of it in water absorbs with its most prominent peak at 1.14 eV, where its cross-section for each volume is 19 μm² per μm³ and ε is −3.1 + 3.6i for the polarisation that absorbs most. By 5 eV that cross-section has risen further, to 50. The sphere's plasmon needs ε₁ near −3.5 and a small ε₂.", "From 5.29 eV to 6.49 eV, ε₁ is negative for one polarisation and positive for another, and that is the widest of several such stretches. But to count as hyperbolic it has to be larger in size than ε₂ in both, and no such range is 0.05 eV wide. Within that stretch it comes nearest at 5.76 eV, where ε is 1.2 + 6.0i across c and −1.6 + 8.8i along c."]}, "run_times": {"this_property": ["r²SCAN single point with independent-particle optics (6 atoms, 1,372 k-points, 30 empty bands, k·p interpolation between the k-points): 3.0 min on 4 vCPUs (AMD EPYC)."]}}